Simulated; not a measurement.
{"formula": "BaAgTaS4", "space_group": "P2_1/m", "property": "spin–orbit splittings at the band edges", "method": {"name": "r²SCAN with spin–orbit coupling", "program": "dft", "known_error": "In our tests on 11 semiconductors with no atom heavier than tellurium, r²SCAN's split-off energies were typically 5% under the measured ones (in Carrier and Wei, arXiv:cond-mat/0403409), while its gaps are usually too narrow, and its spin splittings have had only one test against measurement (Sakano et al., arXiv:1205.3005)."}, "notes": ["The bands, and so the gap, were made self-consistent with spin–orbit coupling, with no atom moved.", "The crystal has an inversion, which with time reversal keeps every level twofold, so no band's spins are split.", "Coordinates of k are in the reciprocal axes of the conventional cell.", "The remaining notes are on the crystal's structure and ground state.", "r²SCAN+rVV10 puts Cu's and Ag's filled d levels too high, so such a compound's gap is typically 0.6 to 1.1 eV too narrow, and can close."], "values": {"r²SCAN_gap_without_the_coupling_eV": 2.35, "r²SCAN_gap_with_the_coupling_eV": 2.32, "valence_top_at": "near k = (0.5, 0.08, 0)", "conduction_bottom_at": "near k = (0.17, 0, −0.25)", "valence_spin_splitting_meV": 0, "valence_spin_splitting_coefficient_α_eV_Å": 0, "conduction_spin_splitting_meV": 0, "conduction_spin_splitting_coefficient_α_eV_Å": 0}, "structure": {"cell": {"a": 6.109, "b": 7.137, "c": 8.509, "beta": 104.92}, "sites": [["Ag", "2e", 0.2174, 0.25, 0.3802], ["Ba", "2e", 0.2552, 0.25, 0.92], ["Ta", "2e", 0.7017, 0.25, 0.3144], ["S", "2e", 0.8604, 0.25, 0.0973], ["S", "2e", 0.9543, 0.25, 0.5619], ["S", "4f", 0.4649, -0.0007, 0.2714]], "relaxed_in": "r²SCAN+rVV10", "starting_structure": "a calculated one from the Alexandria database"}, "ground_state": {"method": "r²SCAN+rVV10", "program": "dft", "energy_above_hull_meV_per_atom": 68, "magnetic_order": "none"}, "notes_on_the_results": {"notes": ["Without the coupling, neither edge is a threefold level that lies clear of the other bands, so no split-off energy is given."]}, "run_times": {"this_property": ["r²SCAN single point (14 atoms, 24 k-points): 12 s on 4 vCPUs (AMD EPYC).", "r²SCAN single point (14 atoms, 120 k-points): 12 s on 16 vCPUs (AMD EPYC).", "r²SCAN single point with band energies (14 atoms, 24 k-points, bands at 87 k-points): 12 s on 16 vCPUs (AMD EPYC).", "r²SCAN single point with band energies, 2 runs (14 atoms, 24 k-points): 10 s (bands at 8 k-points) and 15 s (bands at 28 k-points) on 4 vCPUs (AMD EPYC).", "r²SCAN+SOC single point with band energies (14 atoms, 24 k-points, with a search for the band edges over many further k-points): 17 s on 16 vCPUs (AMD EPYC).", "Together these used 13 vCPU-minutes."]}}